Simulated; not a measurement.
{"formula": "Co23B6", "space_group": "Fm-3m", "property": "electric field gradients and quadrupole couplings", "method": {"name": "r²SCAN", "program": "dft", "known_error": "In our tests on 74 crystals, none a known magnet or with a U, 83 quadrupole couplings lay typically 10% from the measured ones, but small ones can be far off, and in four salts with nearly degenerate d orbitals Fe's Mössbauer splittings were mostly 1.6 to 3 times too large."}, "notes": ["The gradients are for atoms at rest. Vzz is the tensor's principal value of largest size. A coupling is the size of eQVzz/h, for the isotope's tabulated quadrupole moment Q (Stone, IAEA, INDC(NDS)-0833, 2021). A site's number counts its element's sites in the structure's order.", "The gradients are those of the magnetic state, whose order, uneven filling of the orbitals or slight distortion can give a site a gradient or an asymmetry that the structure's symmetry forbids. Where it makes a site's atoms differ, the largest is given. An NQR line leaves out the hyperfine field of that order, which would split it.", "The remaining notes are on the crystal's structure and ground state.", "r²SCAN puts the magnetic metals Cr, Fe and Co too low in energy beside many of their compounds, so one that has been made can seem unstable, most of all where that element is among its competing phases.", "r²SCAN can give a metal moments that are too large, or that the real one lacks, and can choose the wrong order."], "caution": "Some of these results are doubtful; see the notes after them.", "values": {"sites": {"Co1": {"Vzz_1e21_V_per_m2": 0.0}, "Co2": {"Vzz_1e21_V_per_m2": 0.0}, "Co3": {"Vzz_1e21_V_per_m2": 1.92, "asymmetry": 0.0, "isotope": "59Co", "quadrupole_coupling_size_MHz": 19.5, "highest_NQR_line_MHz": 4.18}, "Co4": {"Vzz_1e21_V_per_m2": 4.85, "asymmetry": 0.98, "isotope": "59Co", "quadrupole_coupling_size_MHz": 49.3, "highest_NQR_line_MHz": 9.47}, "B": {"Vzz_1e21_V_per_m2": 0.41, "asymmetry": 0.0, "Vzz_axis": "along ⟨100⟩", "isotope": "11B", "quadrupole_coupling_size_MHz": 0.404, "highest_NQR_line_MHz": 0.202}}}, "structure": {"cell": {"a": 10.373}, "sites": [["Co", "4a", 0, 0, 0], ["Co", "8c", 0.25, 0.25, 0.25], ["Co", "32f", 0.3798, 0.3798, 0.3798], ["Co", "48h", 0, 0.1706, 0.1706], ["B", "24e", 0.2759, 0, 0]], "relaxed_in": "r²SCAN", "starting_structure": "a measured one from the Crystallography Open Database"}, "ground_state": {"method": "r²SCAN", "program": "dft", "energy_above_hull_meV_per_atom": 34, "magnetic_order": "ferromagnetic"}, "notes_on_the_results": {"notes": ["Among the atoms of B, Vzz lies along 3 different directions.", "By Löwdin's projections, B's p orbital along the axis of Vzz holds 0.96 electrons, and the two across it 1.01 each on average. These counts move charge from anions to cations, so they compare only between sites with like neighbours, and to about 0.03 electron. In our tests an imbalance of under 0.2 electron followed the gradient poorly.", "At Co3 and Co4, a coarser mesh of k-points may change the gradient by up to a quarter, or by 0.04 × 10²¹ V/m² where it is small.", "Where the asymmetry is near 1, Vzz's sign and axis say little."]}, "run_times": {"this_property": ["r²SCAN single point with electric field gradients, 2 runs (29 atoms, spin-polarised): 44 s (6×6×6 k-mesh) and 50 s (7×7×7 k-mesh) on 16 vCPUs.", "r²SCAN single point (29 atoms, 7×7×7 k-mesh, spin-polarised): 56 s on 16 vCPUs (AMD EPYC).", "Together these used 40 vCPU-minutes."]}}